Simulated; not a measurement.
{"formula": "Sr2Rh3PtSb4", "space_group": "P-4m2", "property": "relaxed structure and formation energy", "method": {"name": "r²SCAN", "program": "our DFT code", "known_error": "On compounds other than oxides and halides in our tests, it missed measured formation enthalpies by 0.06 eV per atom and volumes by 1.6% on average. Its competing phases and elements may have used any of our builds. Put on one zero, their energies agreed within 0.13 meV per atom in nine of ten, but about one magnetic run in fifty ended in another state."}, "notes": ["A learned potential took the relaxation's first steps, and DFT finished it. No distortion of lower symmetry was looked for, except any that an order of spins or orbitals brings, so the crystal may be unstable against one.", "The values with spin–orbit coupling rest on a further run, with no atom moved. All the others leave it out. In our tests on six compounds, our DFT code and VASP differed by 0.01 eV per atom on average in the coupling's effect on the formation energy.", "The hull is built from a list of measured and predicted phases of these elements, in the same method. Most of those were relaxed by a learned potential and then loosely by DFT, which in a few left the potential's cell as it was.", "In our tests the cohesive energies of 22 transition metals missed by 0.4 eV per atom on average, and a compound carries its elements' errors in proportion.", "The states at the Fermi level are averaged over about 0.1 eV.", "A label such as Rh1 counts that element's sites, in the structure's order.", "The formation energy is relative to fcc Sr (ferromagnetic in r²SCAN, unlike the real metal; the moments lower that metal by about 8 meV per Sr atom), fcc Rh, fcc Pt and rhombohedral Sb.", "Our list of phases has no other structure of this formula, so none was compared."], "values": {"formation_energy_eV_per_atom": -0.792, "energy_above_hull_meV_per_atom": 32, "cohesive_energy_eV_per_atom": 4.37, "band_gap_eV": 0.0, "states_at_fermi_level_per_eV_per_atom": 0.5, "unenhanced_sommerfeld_coefficient_mJ_per_K2_per_mol_of_atoms": 1.18, "density_g_per_cm3": 8.64, "volume_Å3_per_atom": 22.41, "magnetic_order": "none", "formation_energy_with_spin_orbit_eV_per_atom": -0.78, "band_gap_with_spin_orbit_eV": 0.0, "states_at_fermi_level_with_spin_orbit_per_eV_per_atom": 0.5, "dimensions_of_bonding": 3, "is_polar": false, "nearest_neighbours_Å": {"Rh–Sb": 2.62, "Pt–Sb": 2.68, "Sr–Rh": 3.47}, "neighbours": {"Sr": "6 Rh (2 at 3.47 and 4 at 3.56 Å), 2 Pt at 3.47 Å and 8 Sb (4 at 3.50 and 4 at 3.51 Å) [1 more Sb at 3.91 Å]", "Rh1": "4 Sb at 2.68 Å, 4 Pt at 3.28 Å and 4 Sr at 3.47 Å", "Rh2": "5 Sb (1 at 2.62 and 4 at 2.63 Å) and 4 Sr at 3.56 Å", "Pt": "4 Sb at 2.68 Å, 4 Rh at 3.28 Å and 4 Sr at 3.47 Å", "Sb1 and Sb2": "4 Rh at 2.63 Å, 4 Sb at 3.28 Å and 4 Sr at 3.50 Å", "Sb3": "3 Rh (1 at 2.62 and 2 at 2.68 Å), 2 Pt at 2.68 Å and 4 Sr at 3.51 Å [1 more Sr at 3.91 Å]"}, "lowest_mixture_of_other_formulas": [{"formula": "SrRh2Sb2", "space_group": "P4/nmm", "share_of_atoms": 0.5, "formation_energy_eV_per_atom": -0.785, "structure_is_from": "OQMD"}, {"formula": "SrPtSb", "space_group": "I4_1md", "share_of_atoms": 0.3, "formation_energy_eV_per_atom": -1.09, "structure_is_from": "Alexandria"}, {"formula": "RhSb", "space_group": "Pnma", "share_of_atoms": 0.2, "formation_energy_eV_per_atom": -0.524, "structure_is_from": "the Materials Project"}], "energy_above_that_mixture_meV_per_atom": 32}, "structure": {"cell": {"a": 4.642, "c": 10.398}, "sites": [["Sr", "2g", 0, 0.5, 0.248], ["Rh", "1a", 0, 0, 0], ["Rh", "2g", 0, 0.5, 0.6197], ["Pt", "1b", 0.5, 0.5, 0], ["Sb", "1c", 0.5, 0.5, 0.5], ["Sb", "1d", 0, 0, 0.5], ["Sb", "2g", 0, 0.5, 0.8718]], "relaxed_in": "r²SCAN", "before_relaxation": {"source": "a calculated one from the Alexandria database", "space_group": "P-4m2", "cell": {"a": 4.652, "c": 10.566}, "sites": [["Sr", "2g", 0, 0.5, 0.2481], ["Rh", "1a", 0, 0, 0], ["Rh", "2g", 0, 0.5, 0.6228], ["Pt", "1b", 0.5, 0.5, 0], ["Sb", "1c", 0.5, 0.5, 0.5], ["Sb", "1d", 0, 0, 0.5], ["Sb", "2g", 0, 0.5, 0.872]]}}, "notes_on_the_results": {"notes": ["No lower state came from starting with parallel or opposed spins."]}, "run_times": {"relaxation_and_ground_state": ["The learned potential PET-MAD, first guess at the structure, which DFT may not use (10 atoms): 15 s on 4 vCPUs (AMD EPYC).", "Our DFT code, r²SCAN single point, 8 runs: from 11 s (10 atoms, 144 k-points, light settings) to 65 s (20 atoms, 72 k-points, spin-polarised, light settings) on 4 vCPUs, summing to 3.7 min.", "Our DFT code, r²SCAN single point (20 atoms, 72 k-points, spin-polarised, light settings): 23 s on 16 vCPUs (AMD EPYC).", "Our DFT code, r²SCAN relaxation, 2 runs (10 atoms, 5 steps): 14 s (192 k-points) and 16 s (384 k-points) on 16 vCPUs (AMD EPYC).", "Our DFT code, r²SCAN single point with band energies (10 atoms, 196 k-points, bands at 121 k-points): 20 s on 16 vCPUs (AMD EPYC).", "Our DFT code, r²SCAN single point with density of states (10 atoms, 147 k-points, 1,176-point k-mesh for the density of states): 15 s on 16 vCPUs (AMD EPYC).", "Our DFT code, r²SCAN+SOC single point with density of states (10 atoms, 147 k-points, 1,176-point k-mesh for the density of states): 49 s on 16 vCPUs (AMD EPYC).", "Together these used 52 vCPU-minutes."]}}